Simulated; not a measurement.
{"property": "cleavage", "host": "TiSi2", "host_structure": "C49", "plane": "(0 1 0)", "series": ["The cleavage of C49 TiSi2", "The cleavage of C49 crystals on (0 1 0)"], "definition": "The work of separation is the energy to part the crystal at a cut, per unit area, and so is the sum of the two new faces' energies. The rigid one moves the two sides apart with no atom relaxed, and the traction is its slope with the opening. The cut is the one with the lowest relaxed work that was found in the plane's own cell, and the lowest work also counts any wider cell that was searched. Griffith's toughness is the stress intensity at which a sharp mode-I crack on this plane releases the lowest work, by anisotropic elasticity in plane strain. It is given as a range over the directions of the crack's front. It leaves out lattice trapping and plastic flow, so a ductile metal's real toughness is far higher. The z axis is the plane's normal, so a slab's upper face is (0 1 0).", "method": "r²SCAN in VASP 6.6.1 (a patched build), on 18 atoms that are 20.3 Å thick, in a cell of 3.53 × 3.57 Å, with about 12.5 Å of vacuum once they're apart. The learned potential PET-MAD ranked 6 cuts of the plane's own cell, and searched the lowest for other forms, in 98 relaxations from shakes and bursts of heat. It searched 3 doubled cells likewise, for reconstructions and stepped cuts, in 324 more. r²SCAN then relaxed the starts that are listed, and every value and structure here is DFT's. No atom was added or removed, and a reconstruction of a longer period would be missed. Proposed forms in which a layer peels off were left out, since in a metastable crystal they begin another phase. So were clean faces on which the search's heat or hard shakes had put an atom on another element's site, or sunk one metal below another, which takes diffusion. The slab's middle, with 6 of its atoms, was held as in the crystal. The rest was relaxed on 48 k-points, and the energy is on 108 k-points, with Methfessel–Paxton smearing of 0.2 eV and, where its faces differ, a dipole correction. A relaxation had that only if the slab has a gap and its two vacuum levels differ by over 1 eV. The closed cell has the same points in the plane, and its cut was opened by lengthening its third vector, with fewer points along that as it opens, which can move the curve's tail by up to 3% of the work. All values are from plane waves to 600 eV and the PAW datasets Ti_sv_GW and Si. Stresses were corrected for the basis's Pulay stress. Moments, parallel on each face, were tried on any d elements among the atoms that lose bonds. A magnetic state is given if it's over 4 meV lower, so where moments are just setting in, a traction can be too high by a few per cent of the peak. PBEsol, RPBE and r²SCAN+rVV10 repeated the key energies, and the traction at r²SCAN's peak, as single points on its structures, strained to their own lattices, but for r²SCAN+rVV10, which is on r²SCAN's. The other functionals had the starting moments of r²SCAN's magnetic states, and tried no others. Bader's charges are from critic2. Neighbours are listed out to 3.06 Å, or to 1.22 times the nearest one's distance if that is more, and gaps are those on the k-mesh. There is no spin–orbit coupling, zero-point motion or temperature.", "known_errors": "The main method missed its check against published measurements, most of them taken from abstracts or at second hand: Griffith's toughness was off by 64% (1.3 MPa√m) at the median of 12 measured planes of metallic crystals, and too low in 9, as plastic flow adds to the real one, and the order was right in 60% of the pairs whose measurements differ by over 30%. The plane of lowest toughness was one that is seen to cleave most readily in 36 of 47 crystals. In a sample of planes, a finer k-mesh or a thicker slab moved the work by under 1%, but by 3% where a face reconstructs deeply. Single points in a second code, our DFT code, on the same structures gave most works within 2%, and all within about 4%. With dispersion a slab still attracts its images: twice the vacuum raised such functionals' works by up to 0.013 J/m², which is 3% of a layered crystal's. A harder search of the wider cells was then added wherever a wider form competes, except in metallic elements, but such a plane may have a still lower one. The traction is that of the cut of the lowest rigid work, and on the learned potential another cut's peak is over 10% lower in 4% of planes.", "rigid_work_of_separation_J_per_m2": {"r2SCAN": 3.7, "PBEsol": 3.93, "RPBE": 3.18, "r2SCAN+rVV10": 4.16}, "relaxed_work_of_separation_J_per_m2": {"r2SCAN": 3.62, "PBEsol": 3.84, "RPBE": 3.1, "r2SCAN+rVV10": 4.07}, "agreement_on_the_lowest_work": "The methods span 0.97 J/m², or 27% of their mean size.", "peak_traction_GPa": {"r2SCAN": 28.8, "PBEsol": 29.4, "RPBE": 25.8, "r2SCAN+rVV10": 29.7}, "agreement_on_the_traction": "The methods span 3.9 GPa, or 14% of their mean size.", "opening_at_the_peak_r2SCAN_ang": 0.55, "Griffith_toughness_r2SCAN_MPa_sqrt_m": [0.89, 0.91], "stiffness_along_the_normal_r2SCAN_GPa": 196, "cut": {"bonds_broken_in_the_cell": "2 Si–Si of 2.38 Å, 4 Ti–Si of 2.81 Å", "outermost_atoms": "1 Si on both faces", "gap_between_its_atomic_planes_ang": 1.57, "bonds_broken_per_nm2": 47.7, "rigid_work_per_broken_bond_r2SCAN_eV": 0.48}, "perfect_crystal_r2SCAN": {"space_group": "Cmcm (63)", "conventional_cell_to_which_the_indices_refer": {"a_ang": 3.526, "b_ang": 13.524, "c_ang": 3.565}, "atoms": [{"element": "Si", "neighbours_ang": "2 Si at 2.378, 4 Ti at 2.580, 2 Ti at 2.806", "bader_charge_e": -0.75}, {"element": "Ti", "neighbours_ang": "4 Si at 2.580, 4 Si at 2.661, 2 Si at 2.806", "bader_charge_e": 1.21}, {"element": "Si", "neighbours_ang": "4 Si at 2.507, 4 Ti at 2.661", "bader_charge_e": -0.46}]}, "rigid_opening_r2SCAN": {"columns": ["opening_ang", "energy_J_per_m2", "traction_GPa"], "rows": ["0 | 0.0 | -0.08", "0.15 | 0.122 | 15.2", "0.3 | 0.424 | 24.1", "0.45 | 0.822 | 28.2", "0.55 | 1.108 | 28.8", "0.6 | 1.252 | 28.7", "0.8 | 1.805 | 26.1", "1.05 | 2.393 | 20.6", "1.4 | 2.963 | 11.7", "1.9 | 3.354 | 4.9", "2.6 | 3.566 | 1.69", "3.6 | 3.659 | 0.44", "apart | 3.7 | –"]}, "starts_on_the_coarser_mesh_r2SCAN": [{"start": "the rigid cut", "work_J_per_m2": 3.62, "ended": "as the one given"}, {"start": "the rigid cut", "cut": {"bonds_broken_in_the_cell": "4 Ti–Si of 2.66 Å", "outermost_atoms": "1 Ti on the upper face and 2 Si on the lower", "gap_between_its_atomic_planes_ang": 1.98}, "work_J_per_m2": 4.11}, {"start": "a shake of the best", "work_J_per_m2": 3.62}], "relaxed_slab_r2SCAN": {"work_function_eV": 4.18, "outermost_atoms_of_either_face": [{"element": "Si", "depth_ang": 0.0, "moved_outwards_ang": -0.15, "moved_sideways_ang": 0.0, "neighbours_ang": "4 Ti at 2.551, 2 Si at 3.004, 2 Si at 3.026", "bader_charge_e": -0.73}, {"element": "Ti", "depth_ang": 0.47, "moved_outwards_ang": -0.01, "moved_sideways_ang": 0.0, "neighbours_ang": "4 Si at 2.551, 4 Si at 2.647", "bader_charge_e": 1.17}, {"element": "Si", "depth_ang": 2.43, "moved_outwards_ang": 0.01, "moved_sideways_ang": 0.0, "neighbours_ang": "4 Si at 2.507, 2 Ti at 2.649, 2 Ti at 2.669, 2 Si at 3.004", "bader_charge_e": -0.46}, {"element": "Si", "depth_ang": 2.45, "moved_outwards_ang": 0.0, "moved_sideways_ang": 0.0, "neighbours_ang": "4 Si at 2.507, 2 Ti at 2.646, 2 Ti at 2.673, 2 Si at 3.026", "bader_charge_e": -0.44}], "structure": {"cell_ang": [[3.526, 0.0, 0.0], [0.0, 3.565, 0.0], [0.0, 0.0, 31.2]], "atoms_ang": ["Si 0.000 2.674 6.401", "Ti 1.763 0.891 6.874", "Si 1.763 2.674 8.834", "Si 0.000 0.891 8.846", "Ti 0.000 2.674 10.838", "Si 1.763 0.891 11.441", "Si 1.763 2.674 13.012", "Ti 3.526 0.891 13.621", "Si 3.526 2.674 15.601", "Si 1.763 0.891 15.610", "Ti 1.763 2.674 17.590", "Si 3.526 0.891 18.200", "Si 3.526 2.674 19.771", "Ti 5.289 0.891 20.374", "Si 5.289 2.674 22.365", "Si 3.526 0.891 22.378", "Ti 3.526 2.674 24.338", "Si 5.289 0.891 24.811"]}}, "run_times": ["r²SCAN relaxation of the crystal, in VASP (6 atoms): 825 s on 32 vCPUs (AMD EPYC).", "a search of cuts and their faces on the learned potential PET-MAD, 2 runs (18 atoms): 176 to 211 s each on 16 vCPUs (Intel Xeon).", "r²SCAN relaxation of a slab, in VASP, 2 runs (18 atoms): 535 to 947 s each on 16 vCPUs (AMD EPYC, Intel Xeon).", "r²SCAN trial of moments, in VASP (18 atoms): 507 s on 16 vCPUs (AMD EPYC).", "r²SCAN relaxation of a slab, from a shake, in VASP (18 atoms): 601 s on 16 vCPUs (AMD EPYC).", "r²SCAN single point of a slab, in VASP, 4 runs (18 atoms): 227 to 1,255 s each on 16 vCPUs (AMD EPYC, Intel Xeon).", "r²SCAN single point of the closed cell, in VASP (18 atoms): 493 s on 16 vCPUs (AMD EPYC).", "r²SCAN single point of a partly opened cut, in VASP, 11 runs (18 atoms): 226 to 618 s each on 16 vCPUs (AMD EPYC, Intel Xeon).", "PBEsol relaxation of the crystal, in VASP (6 atoms): 155 s on 32 vCPUs (AMD EPYC).", "PBEsol single point of the closed cell, in VASP (18 atoms): 294 s on 16 vCPUs (AMD EPYC).", "PBEsol single point of a slab, in VASP, 2 runs (18 atoms): 175 to 242 s each on 16 vCPUs (AMD EPYC).", "PBEsol single point of a partly opened cut, in VASP (18 atoms): 210 s on 16 vCPUs (AMD EPYC).", "RPBE relaxation of the crystal, in VASP (6 atoms): 186 s on 32 vCPUs (Intel Xeon).", "RPBE single point of the closed cell, in VASP (18 atoms): 150 s on 16 vCPUs (AMD EPYC).", "RPBE single point of a slab, in VASP, 2 runs (18 atoms): 180 to 206 s each on 16 vCPUs (AMD EPYC).", "RPBE single point of a partly opened cut, in VASP (18 atoms): 172 s on 16 vCPUs (AMD EPYC).", "r²SCAN+rVV10 single point of the closed cell, in VASP (18 atoms): 488 s on 16 vCPUs (AMD EPYC).", "r²SCAN+rVV10 single point of a slab, in VASP, 2 runs (18 atoms): 454 to 504 s each on 16 vCPUs (AMD EPYC).", "r²SCAN+rVV10 single point of a partly opened cut, in VASP (18 atoms): 428 s on 16 vCPUs (AMD EPYC).", "a search of faces in a wider cell on the learned potential PET-MAD, 3 runs (36 atoms): 231 to 408 s each on 16 vCPUs (AMD EPYC, Intel Xeon).", "r²SCAN phonons and stiffness of the unstrained crystal, in VASP (36 atoms): 14,177 s on 32 vCPUs (AMD EPYC)."]}